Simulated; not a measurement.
{"defect": "a regular Ga atom, as a place where a carrier may trap itself", "place": "2.0 Å into the amorphous InGaZnO₄ from interface 1, amorphous InGaZnO₄ under amorphous SiO₂", "stack": "amorphous SiO₂ on amorphous InGaZnO₄", "series": ["regular sites of one stack as traps, in a stack of amorphous SiO₂ on amorphous InGaZnO₄"], "model": "The clean cell has 245 atoms and is 11.0 × 11.0 Å in the plane. It repeats 14 Å of amorphous InGaZnO₄ and 12 Å of amorphous SiO₂, with no vacuum. The periodic stack has 14 Å of amorphous InGaZnO₄ and 12 Å of amorphous SiO₂, with two abrupt interfaces and no hydrogen. Both glasses were melted and quenched together, with walls to keep their cations from mixing, on the learned potential NEP89, and then annealed on the learned potential PET-MAD, while a restraint kept the layers from polarising along the normal. This one was chosen from 8 that r²SCAN relaxed, by their energies, gaps, built-in fields and odd coordinations. r²SCAN aged it by keeping whichever of 644 local disturbances lowered it, and relaxed its atoms and its period at a fixed area. The disorder of so small a cell leaves a built-in field of about 0.6 V/nm in the amorphous SiO₂, in r²SCAN. It is one model of many possible local structures.", "method": "Plane-wave PAW DFT in our DFT code, with waves that fade out about a cutoff of 510 eV and end at 561, the one k-point (¼, ¼, ¼) and 0.01 eV of Gaussian smearing. The meta-GGA r²SCAN and the screened hybrid HSE06 each relaxed all the atoms, at a fixed lattice. The learned potential PET-MAD, which knows no charge, relaxed 40 starts near this site and proposed 10 forms. Rough neutral single points, and then the relaxed states' orbitals, suggested which charges could be stable with the Fermi level between about -0.3 and 2.9 eV on HSE06's scale below. No charge past ±4 was tried, nor past ±2 in a cell that differs from the clean one only by an O atom or an added H. r²SCAN relaxed the likeliest forms, and some that were built by rule, with the charge +2, +1, 0 or −1. In each charge that it held, it also relaxed any new form among the lowest two that another learned potential found from those forms and 32 or more distortions. That search had two rounds, whose starts and forms are counted together, repeats included. The second had more and other distortions, and handed up to twice as many forms to r²SCAN. HSE06 relaxed the lowest of them and further starts, with the charge 0 or −1. Each charge's lowest state was then solved again, in every functional, with a free spin and a search for lower electronic states. A charge counts only if it stays at the defect. Its periodic images are removed by this study's own solution of Komsa and Pasquarello's model, with a Gaussian charge and a fitted dipole between layers of calculated permittivity, lined up at the far atoms. As a check, HSE06 relaxed each state again in a cell of twice the area, without that search. A layer's band edges are calculated apart, in the same functional on a k-mesh, and lined up by the potential at its inner atoms. They are the bulk material's, and lack a thin layer's confinement, though a monolayer's are those of the lone sheet. A crystal's have r²SCAN's shift from spin–orbit coupling, which nothing else has, and a glass's lie in the tails of its bands. No energy has vibrations or temperature.", "known_errors": "Against 10 measured levels of dangling bonds at Si and SiC under SiO₂, HSE06 was 0.58 eV off on average (28% of the gap). That failed our check, as it did no better between like cases than predicting no change. On Si its +1/0 levels were on average 0.31 eV too low (28%), and its 0/−1 levels 0.13 eV too high (12%). On SiC those of a C adatom over a second-layer C, which may not be the measured centre, were 2.01 eV too high (62%). Against 46 measured levels of main-group defects in bulk crystals, placed in the middle of such stacks' channels, HSE06 gave a value for 43, and was 0.13 eV off on average (7% of the gap). That missed our marks, but beat predicting no change between like cases. Against 24 measured levels of transition metals placed likewise, HSE06 was 0.18 eV off on average (13% of the gap). That passed our check. Against 9 measured levels in insulators, which are less surely assigned, HSE06 gave a value for 7, and was 0.54 eV off on average (8% of the insulator's calculated gap), mostly too low. That missed our marks, but beat predicting no change between like cases. Against 36 measured valence offsets at insulators, HSE06 was 0.73 eV off on average (36% of their size), mostly too low. That missed our marks, but beat predicting no change between like cases. HSE06's isotropic hyperfine couplings were a median of 22% from 9 measured ones. That missed our marks, but beat predicting no change between like cases. This stack's HSE06 barrier for holes from amorphous InGaZnO₄ into amorphous SiO₂, as a mean over its interfaces, is 0.81 eV (51%) under one laboratory's measurement. A 4×4 k-mesh moved r²SCAN's formation energies of seven defects by up to 0.03 eV (about 1%) in a stack on Si that is 12 Å wide, and a Si vacancy's by 0.18 eV (about 5%) in one of 11 Å. The search for forms had one round unless the method says two, and it can miss a lower one, above all in a glass. After one round, a harder search put some charge over 0.1 eV lower in r²SCAN in 18 of 70 random defects, by 0.55 eV on average (19% of those formation energies) and up to 1.3. After two, a third round did so in 8 of 50 others, by 0.47 eV on average (23% of those formation energies) and up to 1.0. A state with fewer than two unpaired electrons had our DFT code's light search for lower electronic states, and its standard one lowered none of 180 such states. In 139 defects, VASP's r²SCAN levels on the same structures differed by 0.02 eV on average (0.8% of the first layer's HSE06 gap).", "notes": ["The clean stack has this site as it stands, so the formation energies are only those of charging or reshaping it.", "None of the other charges that were tried gave HSE06 a deep level in that range. This cell can't show a shallow level."], "conventions": "Edges, levels and orbitals count from each functional's own valence edge of amorphous InGaZnO₄, where that layer comes nearest to the defect. A formation energy has the Fermi level there. Atoms keep their numbers in the clean stack. The near atoms' places count from the defect's centre, with z across the layers. Each is at its periodic image nearest that, so a bond may cross the cell's edge. An IAO charge is an atom's charge in our DFT code's intrinsic atomic orbitals.", "the_site_in_the_clean_stack_in_HSE06": {"atoms": [{"atom": "Ga18", "bonds_angstrom": ["O 1.837", "O 1.852", "O 1.863", "O 1.899"], "bond_angles_degrees": [91.0, 95.7, 115.1, 115.2, 119.7, 122.0], "iao_charge": 1.05}]}, "band_edges_eV": {"HSE06": {"amorphous InGaZnO₄": {"valence": 0.0, "conduction": 2.62}, "amorphous SiO₂": {"valence": -0.37, "conduction": 7.1}}, "HISS": {"amorphous InGaZnO₄": {"valence": 0.0, "conduction": 3.55}, "amorphous SiO₂": {"valence": -0.5, "conduction": 8.04}}, "TASK": {"amorphous InGaZnO₄": {"valence": 0.0, "conduction": 2.47}, "amorphous SiO₂": {"valence": -0.57, "conduction": 7.93}}, "r²SCAN": {"amorphous InGaZnO₄": {"valence": 0.0, "conduction": 1.51}, "amorphous SiO₂": {"valence": -0.38, "conduction": 5.98}}}, "lowest held charges as the Fermi level rises through the gap of amorphous InGaZnO₄": {"HSE06": ["0"], "HISS": ["0"], "TASK": ["0"], "r²SCAN": ["0"]}, "charge_states": [{"charge": "0", "formation_energy_eV": {"HSE06": 0.0, "HISS": 0.0, "r²SCAN": 0.0}, "in_HSE06": {"net_spin_moment_mu_B": 0, "atoms": [{"atom": "Ga18", "bonds_angstrom": {"O196": 1.837, "O83": 1.852, "O70": 1.863, "O64": 1.899}, "bond_angles_degrees": [91.0, 95.7, 115.1, 115.2, 119.7, 121.9], "iao_charge": 1.05, "iao_charge_in_the_clean_stack": 1.05}], "largest_move_of_a_host_atom_angstrom": {"within 5 Å": 0.01, "beyond": 0.0}, "included_correction_for_periodic_images_eV": 0.0, "near_atoms_angstrom": {"Ga18": [0.0, 0.0, 0.0], "O196": [1.7, 0.69, 0.14], "O83": [-0.82, 1.61, -0.42], "O70": [-0.29, -1.54, -1.0], "O64": [-0.65, -0.86, 1.56], "O207": [0.28, 1.79, 2.29], "Zn53": [-0.02, 2.94, 0.76], "Si165": [0.25, -2.03, 2.29], "O188": [-2.94, -0.16, -1.03], "O212": [1.78, -1.77, 1.9], "Zn50": [1.32, -2.25, -1.87], "In37": [-2.25, -2.18, -0.96], "In25": [-2.85, 1.76, -0.05], "Zn52": [-2.67, -0.7, 1.91], "In28": [2.33, 1.17, 2.14], "O184": [-2.35, 1.2, 2.15], "O78": [0.72, -0.91, -3.41]}}, "change of HSE06's formation energy in a cell of twice the area, eV": 0.0}], "charges_tried_and_not_held": {"HSE06": {"−1": "an electron lay in the stack's own empty states, wholly or in part"}, "r²SCAN": {"+2": "a hole lay in the stack's own filled states, wholly or in part", "+1": "the charge or a change of bonds went elsewhere in the stack", "−1": "an electron lay in the stack's own empty states, wholly or in part"}}, "run_times": ["r²SCAN relaxation in our DFT code (245 atoms): 102 s on 16 vCPUs (AMD EPYC).", "search of the defect's forms with the learned potential PET-MAD, 2 runs (245 atoms): 136 to 227 s each on 16 vCPUs (AMD EPYC, Intel Xeon).", "r²SCAN single point with a search for lower states in our DFT code (245 atoms): 126 s on 16 vCPUs (AMD EPYC).", "r²SCAN rough single points on the proposed forms in our DFT code, 4 runs (245 atoms): 39 to 177 s each on 16 vCPUs (AMD EPYC 9755).", "r²SCAN relaxation in our DFT code, 9 runs (245 atoms): 11 to 30 s each on one H100.", "relaxations with a learned potential, and not DFT, 2 runs (245 atoms): 7 to 15 s each on one shared H100.", "r²SCAN single point with a search for lower states in our DFT code (245 atoms): 12 s on one H100.", "HSE06 relaxation in our DFT code (245 atoms): 22 s on one H200.", "HSE06 single point with a search for lower states in our DFT code (245 atoms): 39 s on one H200.", "HSE06 relaxation in our DFT code, 4 runs (245 to 490 atoms): 17 to 28 s each on one H100.", "HSE06 single point with a search for lower states in our DFT code (245 atoms): 36 s on one H100.", "HISS single point with a search for lower states in our DFT code (245 atoms): 52 s on one H100.", "HISS single point with a search for lower states in our DFT code (245 atoms): 61 s on one H200.", "TASK single point with a search for lower states in our DFT code (245 atoms): 12 s on one H100.", "TASK single point with a search for lower states in our DFT code (245 atoms): 119 s on 16 vCPUs (AMD EPYC)."]}